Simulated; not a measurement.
{"formula": "Zn3CoO4", "space_group": "Pmn2_1", "property": "phonon spectrum", "method": {"name": "harmonic phonons by finite displacements in r²SCAN+U", "program": "The DFT code for the forces and phonopy 4.13 for the interpolation, with our own scripts for the force constants and sums", "known_error": "In our tests of r²SCAN on magnetic insulators, mostly with a U, the highest optical frequency at Γ, without any longitudinal shift, was typically 1% from the measured one and at worst 35% (17 crystals), and the entropy, which lacks the spins' part, up to 22% too low (4)."}, "notes": ["The force constants are from frozen waves at 8 distinct wavevectors, on a superlattice that is at least 10 Å across.", "Its magnetic state has less symmetry than its space group, as has any distortion that comes with it, which can split modes, and where it makes two kinds of one named point, the softer is listed.", "The LO–TO splitting is from Born charges and ε∞ found by perturbation theory with PBEsol+U, on the crystal as relaxed in PBEsol+U, with a U of 3.32 eV on Co, so the longitudinal modes and the highest frequency are less sure than the rest.", "The optical frequencies at Γ are without the shift of the longitudinal modes.", "The sums over the modes are given whether or not the crystal survives to each temperature, and leave out anharmonicity, thermal expansion and the spins' part.", "An instability between the calculated wavevectors could be missed, as could a weak one to a uniform strain.", "The Debye temperature is that of a Debye spectrum with the same mean frequency, and can lie far from the usual one, which rests on the sound waves.", "The dispersion's lines are in the reciprocal axes of the conventional cell, and run from Γ up to the wave that doubles the primitive cell. A point with * is interpolated, which is least sure for the lowest branches, and can make a real mode imaginary. At ζ = 0 the longitudinal modes have their shift for that direction. The moments make some equivalent directions unlike. Each line is only one of those, and its indices don't say which.", "Wavevectors q are in the reciprocal axes of the conventional cell.", "The remaining notes are on the crystal's structure and ground state.", "In our tests on oxides, the gap in r²SCAN with a U missed measured ones by 0.5 eV on average, and was about as often too wide as too narrow.", "r²SCAN+U can choose the wrong magnetic order, or give one to a crystal that really has none."], "structure": {"cell": {"a": 6.484, "b": 5.616, "c": 5.215}, "sites": [["Zn", "2a", 0, 0.1677, 0], ["Zn", "4b", 0.2501, 0.3337, 0.4998], ["Co", "2a", 0, 0.8337, 0.4998], ["O", "2a", 0, 0.169, 0.3793], ["O", "2a", 0, 0.834, 0.8829], ["O", "4b", 0.2513, 0.6658, 0.379]], "relaxed_in": "r²SCAN+U (U = 2.3 eV on Co)", "starting_structure": "a calculated one from the Alexandria database"}, "values": {"has_imaginary_modes": false, "highest_frequency_cm-1": 569, "optical_frequencies_at_gamma_cm-1": [86, 92, 93, 118, 119, 123, 127, 129, 134, 163, 164, 166, 170, 172, 219, 224, 237, 244, 247, 260, 261, 386, 407, 407, 428, 433, 433, 434, 437, 439, 457, 463, 475, 480, 489, 489, 493, 496, 517, 518, 535, 541, 542, 545, 545], "highest_longitudinal_frequency_at_gamma_cm-1": 553, "frequencies_at_zone_boundary_cm-1": {"q = (0, 1/2, 0)": [65, 66, 73, 78, 86, 87, 117, 119, 121, 127, 133, 136, 161, 165, 167, 168, 171, 173, 236, 238, 245, 247, 258, 261, 399, 407, 416, 426, 434, 434, 435, 436, 452, 460, 473, 476, 484, 490, 492, 493, 521, 524, 535, 536, 543, 546, 563, 569], "q = (1/2, 0, 0)": [65, 65, 68, 68, 119, 119, 135, 135, 137, 137, 143, 143, 154, 154, 155, 155, 179, 179, 233, 233, 244, 244, 247, 247, 399, 399, 422, 422, 449, 449, 453, 453, 471, 471, 471, 471, 482, 482, 505, 505, 524, 524, 527, 527, 530, 530, 568, 568], "q = (0, 0, 1/2)": [69, 69, 69, 69, 102, 102, 103, 103, 110, 110, 116, 116, 149, 149, 154, 154, 185, 185, 253, 253, 256, 256, 269, 269, 420, 420, 421, 421, 438, 438, 440, 440, 449, 449, 456, 456, 482, 482, 484, 484, 540, 540, 540, 540, 546, 546, 555, 555], "q = (1/2, 1/2, 0)": [92, 92, 93, 93, 96, 96, 100, 100, 137, 137, 141, 141, 174, 174, 175, 175, 194, 194, 200, 200, 245, 245, 246, 246, 411, 411, 420, 420, 433, 433, 441, 441, 469, 469, 472, 472, 498, 498, 502, 502, 514, 514, 518, 518, 555, 555, 560, 560], "q = (0, 1/2, 1/2)": [96, 96, 101, 101, 109, 109, 110, 110, 115, 115, 116, 116, 116, 116, 123, 123, 215, 215, 219, 219, 268, 268, 269, 269, 432, 432, 439, 439, 444, 444, 448, 448, 450, 450, 453, 453, 457, 457, 459, 459, 546, 546, 547, 547, 549, 549, 554, 554], "q = (1/2, 0, 1/2)": [97, 97, 98, 98, 98, 98, 103, 103, 111, 111, 117, 117, 160, 160, 164, 164, 203, 203, 207, 208, 259, 259, 261, 261, 430, 430, 434, 434, 439, 439, 440, 440, 444, 444, 452, 452, 492, 492, 495, 495, 534, 534, 535, 535, 548, 548, 555, 555], "q = (1/2, 1/2, 1/2)": [107, 107, 109, 109, 111, 111, 112, 112, 122, 122, 123, 123, 125, 125, 130, 130, 236, 236, 238, 238, 239, 239, 240, 240, 434, 434, 441, 441, 443, 443, 448, 448, 456, 456, 458, 459, 460, 460, 466, 466, 545, 545, 547, 547, 549, 549, 550, 550]}, "dispersion_cm-1": {"(ζ, 0, 0)": {"ζ = 0": [0, 0, 0, 86, 92, 93, 118, 119, 123, 127, 129, 135, 163, 164, 166, 170, 172, 219, 224, 237, 244, 248, 260, 261, 386, 407, 428, 433, 433, 434, 437, 439, 457, 463, 474, 480, 489, 489, 493, 496, 517, 518, 535, 541, 542, 545, 545, 553], "ζ = 1/4*": [33, 34, 77, 94, 98, 102, 108, 118, 127, 140, 140, 144, 149, 152, 168, 173, 182, 193, 233, 236, 239, 245, 255, 256, 389, 410, 415, 435, 438, 444, 446, 452, 454, 465, 473, 474, 481, 486, 499, 514, 516, 520, 525, 532, 538, 541, 560, 561], "ζ = 1/2": [65, 65, 68, 68, 119, 119, 135, 135, 137, 137, 143, 143, 154, 154, 155, 155, 179, 179, 233, 233, 244, 244, 247, 247, 399, 399, 422, 422, 449, 449, 453, 453, 471, 471, 471, 471, 482, 482, 505, 505, 524, 524, 527, 527, 530, 530, 568, 568]}, "(0, ζ, 0)": {"ζ = 0": [0, 0, 0, 86, 92, 93, 118, 119, 123, 127, 129, 134, 163, 164, 166, 170, 172, 219, 224, 238, 244, 247, 260, 261, 386, 407, 428, 433, 433, 434, 437, 439, 457, 463, 475, 480, 489, 489, 492, 496, 517, 518, 535, 541, 542, 544, 545, 553], "ζ = 1/4*": [37, 38, 81, 89, 101, 105, 107, 108, 119, 125, 125, 130, 146, 150, 168, 172, 177, 217, 229, 232, 251, 253, 255, 255, 390, 410, 422, 429, 433, 436, 441, 446, 447, 456, 469, 479, 483, 485, 490, 498, 524, 527, 527, 536, 544, 547, 556, 561], "ζ = 1/2": [65, 66, 73, 78, 86, 87, 117, 119, 121, 127, 133, 136, 161, 165, 167, 168, 171, 173, 236, 238, 245, 247, 258, 261, 399, 407, 416, 426, 434, 434, 435, 436, 452, 460, 473, 476, 484, 490, 492, 493, 521, 524, 535, 536, 543, 546, 563, 569]}, "(0, 0, ζ)": {"ζ = 0": [0, 0, 0, 86, 92, 93, 118, 119, 123, 127, 129, 134, 163, 164, 166, 170, 173, 219, 224, 237, 244, 247, 260, 261, 407, 407, 428, 433, 433, 434, 437, 439, 457, 463, 475, 480, 489, 489, 493, 496, 517, 518, 535, 540, 541, 542, 545, 545], "ζ = 1/4*": [39, 39, 86, 86, 97, 101, 102, 103, 110, 129, 130, 136, 142, 143, 147, 160, 166, 236, 238, 241, 252, 252, 256, 268, 411, 411, 427, 430, 433, 433, 438, 443, 457, 457, 469, 471, 473, 475, 491, 492, 530, 530, 539, 542, 544, 548, 548, 549], "ζ = 1/2": [69, 69, 69, 69, 102, 102, 103, 103, 110, 110, 116, 116, 149, 149, 154, 154, 185, 185, 253, 253, 256, 256, 269, 269, 420, 420, 421, 421, 438, 438, 440, 440, 449, 449, 456, 456, 482, 482, 484, 484, 540, 540, 540, 540, 546, 546, 555, 555]}}, "density_of_states": {"bin_width_cm-1": 40, "percent_of_modes": [0, 3, 15, 13, 5, 5, 9, 0, 0, 0, 12, 16, 5, 15, 1]}, "mean_frequency_cm-1": 319, "mean_frequency_by_element_cm-1": {"Zn": 184, "Co": 203, "O": 448}, "debye_temperature_of_the_mean_frequency_K": 611, "widest_gap_cm-1": 114, "branch_groups": [{"branches": 24, "range_cm-1": [0, 272], "kinetic_energy_percent": {"Zn": 68, "Co": 22, "O": 10}}, {"branches": 24, "range_cm-1": [386, 569], "kinetic_energy_percent": {"O": 90}}], "zero_point_energy_meV_per_atom": 59.3, "vibrational_free_energy_meV_per_atom": {"50 K": 59, "100 K": 57, "200 K": 46, "298 K": 27, "600 K": -68, "1000 K": -250}, "vibrational_entropy_J_per_K_mol_atoms": {"50 K": 1.7, "100 K": 6.1, "200 K": 14.7, "298 K": 22.0, "600 K": 37.3, "1000 K": 49.6}, "isochoric_heat_capacity_J_per_K_mol_atoms": {"50 K": 3.9, "100 K": 9.0, "200 K": 16.1, "298 K": 19.9, "600 K": 23.5, "1000 K": 24.4}, "isochoric_specific_heat_at_298_K_J_per_g_K": 0.499, "mean_on_site_force_constant_N_per_m": {"Zn": 176, "Co": 191, "O": 202}, "rms_displacement_along_one_axis_at_298_K_Å": {"Zn": 0.088, "Co": 0.086, "O": 0.086}, "rms_displacement_along_one_axis_at_0_K_Å": {"Zn": 0.043, "Co": 0.043, "O": 0.054}, "rms_displacement_by_axis_at_298_K_Å": {"Zn": {"a": 0.086, "b": 0.087, "c": 0.09}, "Co": {"a": 0.084, "b": 0.085, "c": 0.09}, "O": {"a": 0.084, "b": 0.085, "c": 0.088}}}, "ground_state": {"method": "r²SCAN+U", "program": "dft", "energy_above_hull_meV_per_atom": 5, "magnetic_order": "antiferromagnetic"}, "notes_on_the_results": {"notes": ["The zone's boundary is listed only where a wave doubles the cell. The softest mode there has 66% of its kinetic energy on Zn, 17% on O and 16% on Co, and moves the atoms mostly along a.", "The forces are those of its calculated antiferromagnetic order at 0 K."]}, "run_times": {"this_property": ["r²SCAN+U single point, 217 runs (spin-polarised): from 25 s (32 atoms, 64 k-points) to 2.5 min (64 atoms, 32 k-points) on 16 vCPUs, summing to 3.7 h.", "PBEsol+U single point, 2 runs (32 atoms, 32 k-points, spin-polarised): 28 to 33 s each on 4 vCPUs (AMD EPYC).", "PBEsol+U single point, 2 runs (32 atoms, spin-polarised): 31 s (128 k-points) and 32 s (120 k-points) on 16 vCPUs (AMD EPYC).", "PBEsol+U search for the lowest filling of the orbitals (32 atoms, 8 k-points, spin-polarised, light settings): 31 s on 4 vCPUs (AMD EPYC).", "PBEsol+U relaxation (32 atoms, 54 k-points, spin-polarised, 4 steps): 44 s on 16 vCPUs (AMD EPYC).", "PBEsol+U single point with band energies, 3 runs (32 atoms, 120 k-points, spin-polarised): from 39 s (bands at 10 k-points) to 78 s (bands at 128 k-points) on 16 vCPUs (AMD EPYC), summing to 2.7 min.", "PBEsol+U DFPT permittivity and Born charges with their ground state (32 atoms, 54 k-points, 128-point k-mesh for the density and further k-points of its own for the field's response, spin-polarised): 3.3 min on 32 vCPUs (AMD EPYC).", "phonopy, phonon spectrum and thermal properties from given force constants (16 atoms): 11 s on 4 vCPUs (Intel Xeon).", "phonopy, phonon density of states from given force constants (16 atoms): 5 s on 4 vCPUs (Intel Xeon).", "phonopy, phonon dispersion from given force constants (16 atoms): 2 s on 4 vCPUs (Intel Xeon).", "Together these used 63 vCPU-hours."]}}